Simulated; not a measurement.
{"formula": "TiCu", "space_group": "P4/nmm", "property": "orbital make-up of the electronic states", "method": {"name": "r²SCAN, with Löwdin's projections of the states", "program": "our DFT code", "known_error": "In our tests on 61 crystals, our DFT code and VASP agreed within 0.05 eV on a centre and 1 point on a share nine times in ten, but another choice of orbitals often changes a share by 10 to 60% of itself, and typically moves a centre by 0.1 eV, or by 0.3 for an early metal's d and 0.7 for a metal's p."}, "notes": ["Our DFT code projects the states on free atoms' orbitals, made orthogonal by Löwdin's method, and our own script averages over energy, so counts and shares are approximate.", "A shell's centre is the mean energy of the middle 80% of its filled states, over all its element's atoms, and its marks are the means around their 10% and 90% points. Its count includes its share of the bonds, so a formally empty shell has one too.", "Energies are from the Fermi level, and states are counted down to −12 eV, or −17 for Ti 3d. A shell may have gaps between its marks, so its centre is a mean and needn't be a level. Weight in a distant band can pull a mark far out, and the centre too.", "Densities of states are of both spins, and are converged to about 5%, except beside narrow peaks and in dips. Those at the Fermi level are averaged over about 0.1 eV, so beside a steep edge they take in its tail.", "The rest of the states lies in shells that aren't named, such as most elements' outer s, or in no orbital, as between the atoms. Most metals' empty p shells aren't projected on, so their neighbours' counts and shares take in part of that weight."], "caution": "The crystal's structure or ground state is in some doubt; see the notes after the results.", "values": {"filled_shells": {"Ti 3d": {"electrons_per_atom": 3.0, "centre_eV": -1.47, "lower_mark_eV": -4.0, "upper_mark_eV": -0.3}, "Cu 3d": {"electrons_per_atom": 9.7, "centre_eV": -3.49, "lower_mark_eV": -4.5, "upper_mark_eV": -2.4}}, "states_at_the_fermi_level_per_eV_per_atom": 0.58, "mean_states_per_eV_per_atom_in_ranges_from_the_fermi_level": {"−1.5 to 0 eV": 0.91, "−0.3 to 0 eV": 0.62, "0 to 0.3 eV": 0.52, "0 to 1.5 eV": 0.91}, "shares_at_the_fermi_level_percent": {"Ti 3d": 63, "Cu 3d": 5, "the rest": 32}, "states_at_the_fermi_level_per_eV_per_atom_of_its_element": {"Ti 3d": 0.74, "Cu 3d": 0.057}}, "structure": {"origin_choice": 2, "cell": {"a": 3.1, "c": 5.868}, "sites": [["Ti", "2c", 0.25, 0.25, 0.1459], ["Cu", "2c", 0.25, 0.25, 0.6092]], "relaxed_in": "r²SCAN", "starting_structure": "a measured one from the Crystallography Open Database"}, "ground_state": {"method": "r²SCAN", "program": "our DFT code", "energy_above_hull_meV_per_atom": 0, "magnetic_order": "none"}, "notes_on_the_results": {"notes": ["Within 1.5 eV of the Fermi level the density of states, per eV and atom and averaged over about 0.1 eV, is highest (1.77) at +1.10 eV. Within 1.5 eV of the Fermi level it is lowest (0.37) at +0.55 eV.", "The remaining notes are on the crystal's structure and ground state.", "Learned potentials relaxed some other structures of this formula and put them higher, and DFT didn't calculate them, so one may still be lower."]}, "run_times": {"this_property": ["Our DFT code, r²SCAN single point with density of states (4 atoms, 726 k-points, 4,851-point k-mesh for the density of states): 23 s on 4 vCPUs (AMD EPYC)."]}}